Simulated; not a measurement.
{"material": "amorphous Er₂Ti₂O₇ on 4H-SiC", "family": "amorphous insulators on GaN and silicon carbide", "design": {"channel": "4H-SiC", "host": "Ti", "guest": "Er", "share": 0.5, "nitrogen": 0}, "what": "one periodic stack of amorphous Er₂Ti₂O₇ and 4H-SiC(0001), with two interfaces", "formula": "Er18Ti18C120H24O75Si120", "method": "Quenched from the melt with the learned potential PET-MAD, and partly relaxed in r²SCAN (our DFT code) with the channel's inner planes held. The barriers use this stack's line-up, HSE06 edges for the channel, and dielectric-dependent PBE0 edges for the vibrating glass. The channel is two mirrored halves, whose backs are capped with hydrogen and face each other across a gap.", "check_against_measurements": {"summary": "Barriers for holes were compared with 18 photoemission values from three groups, mostly of simple oxides on GaN. A change of insulator within one group's values was 0.63 eV off, against 1.03 eV for predicting no change, but among the metal oxides alone it was hardly better than predicting no change. Barriers for electrons failed the same check (1.6 eV off, no better than no change), and oxynitrides, the interface's own dipole and the other properties are unchecked.", "properties": {"barrier for holes": {"bar": "missed, with an error in a change of 0.63 eV, where 0.5 was allowed and predicting no change gives 1.03", "least_change_taken_as_resolved": "0.65 eV"}}, "failed": {"barrier for electrons": "an error in a change of 1.63 eV, against a bar of 0.50 and 1.60 for predicting no change"}}, "known_limit": "Against 12 measured cases on GaN and SiC, ten of this method's conduction edges were within about 0.8 eV, as often high as low. MgO's was about 3 eV too low, and that of an oxide of Al and Ti 1.5 eV too high. So a change in the barrier for electrons between insulators was no better than predicting none. Where our DFT code holds a lanthanide's 4f shell in the core, it uses pslibrary's PAW files with an added f projector. That projector was set by agreement with VASP, so a repeat in VASP isn't wholly independent.", "caveats": ["The learned potential treated Er as Y. DFT has Er with its 4f shell in the core, so the edges leave out any 4f levels.", "By our own rule, a cell is partly crystallised if its cations' strongest Bragg peak is over half a perfect crystal's. Glassy ones have 0.15 to 0.4 of it, and some lie between.", "The hybrid's gaps of these glasses can miss those of real films by about 2 eV either way. Silica's is 9.9 eV against a measured 8.9 (Afanas'ev and Stesmans, 2000), and MgO's barriers on GaN are 2.3 eV for holes and 0.1 for electrons, against a measured 1.2 and 2.8 (Supardan and colleagues, 2019)."], "quench_ps": 13.8, "partly_crystallised": false, "strongest_bragg_peak_of_the_cations": 0.314, "barriers_ev": {"electrons": 0.262, "holes": 1.965}, "r2scan_gap_at_one_k_point_ev": 1.015, "largest_force_left_ev_angstrom": 0.086, "structure_from_learned_potential": {"lattice_angstrom": [[9.228, 5.328, 0.0], [-9.228, 5.328, 0.0], [0.0, 0.0, 44.619]], "sites_fractional": [["Si", 0.0014, 0.5027, 0.6121], ["Si", 0.1642, 0.8306, 0.6132], ["Si", 0.0013, 0.0017, 0.6138], ["Si", 0.1662, 0.3351, 0.6153], ["Si", 0.3334, 0.6694, 0.6141], ["Si", 0.3297, 0.1658, 0.615], ["Si", 0.4995, 0.5041, 0.6155], ["Si", 0.6695, 0.8415, 0.6146], ["Si", 0.5025, 0.0042, 0.6153], ["Si", 0.6651, 0.3355, 0.6123], ["Si", 0.8348, 0.6718, 0.6138], ["Si", 0.8344, 0.1703, 0.6119], ["C", 0.167, 0.6671, 0.599], ["C", 0.3336, 0.0004, 0.6011], ["C", 0.1669, 0.1685, 0.6003], ["C", 0.3334, 0.5016, 0.6005], ["C", 0.5022, 0.8383, 0.6006], ["C", 0.4976, 0.335, 0.601], ["C", 0.6671, 0.6715, 0.601], ["C", 0.835, 0.0035, 0.5997], ["C", 0.666, 0.1691, 0.5993], ["C", 0.8327, 0.5032, 0.5997], ["C", 0.0003, 0.8351, 0.5992], ["C", 0.0009, 0.336, 0.5994], ["Si", 0.1668, 0.6666, 0.5572], ["Si", 0.3335, 0.0, 0.5582], ["Si", 0.1669, 0.167, 0.558], ["Si", 0.3333, 0.5, 0.5582], ["Si", 0.5005, 0.8344, 0.5581], ["Si", 0.499, 0.3336, 0.558], ["Si", 0.6664, 0.6677, 0.5582], ["Si", 0.8335, 0.0002, 0.5575], ["Si", 0.6661, 0.1666, 0.5573], ["Si", 0.8332, 0.5008, 0.5574], ["Si", 1.0, 0.8336, 0.5574], ["Si", 0.0007, 0.3339, 0.5574], ["C", 0.1667, 0.5, 0.5438], ["C", 0.3333, 0.8333, 0.5438], ["C", 0.1667, 1.0, 0.5438], ["C", 0.3333, 0.3333, 0.5438], ["C", 0.5, 0.6667, 0.5438], ["C", 0.5, 0.1667, 0.5438], ["C", 0.6667, 0.5, 0.5438], ["C", 0.8333, 0.8333, 0.5438], ["C", 0.6667, 1.0, 0.5438], ["C", 0.8333, 0.3333, 0.5438], ["C", 0.0, 0.6667, 0.5438], ["C", 0.0, 0.1667, 0.5438], ["Si", 0.1667, 0.5, 0.5013], ["Si", 0.3333, 0.8333, 0.5013], ["Si", 0.1667, 1.0, 0.5013], ["Si", 0.3333, 0.3333, 0.5013], ["Si", 0.5, 0.6667, 0.5013], ["Si", 0.5, 0.1667, 0.5013], ["Si", 0.6667, 0.5, 0.5013], ["Si", 0.8333, 0.8333, 0.5013], ["Si", 0.6667, 1.0, 0.5013], ["Si", 0.8333, 0.3333, 0.5013], ["Si", 0.0, 0.6667, 0.5013], ["Si", 0.0, 0.1667, 0.5013], ["C", 0.1667, 0.6667, 0.4872], ["C", 0.3333, 0.0, 0.4872], ["C", 0.1667, 0.1667, 0.4872], ["C", 0.3333, 0.5, 0.4872], ["C", 0.5, 0.8333, 0.4872], ["C", 0.5, 0.3333, 0.4872], ["C", 0.6667, 0.6667, 0.4872], ["C", 0.8333, 0.0, 0.4872], ["C", 0.6667, 0.1667, 0.4872], ["C", 0.8333, 0.5, 0.4872], ["C", 0.0, 0.8333, 0.4872], ["C", 0.0, 0.3333, 0.4872], ["Si", 0.1667, 0.6667, 0.4449], ["Si", 0.3333, 0.0, 0.4449], ["Si", 0.1667, 0.1667, 0.4449], ["Si", 0.3333, 0.5, 0.4449], ["Si", 0.5, 0.8333, 0.4449], ["Si", 0.5, 0.3333, 0.4449], ["Si", 0.6667, 0.6667, 0.4449], ["Si", 0.8333, 0.0, 0.4449], ["Si", 0.6667, 0.1667, 0.4449], ["Si", 0.8333, 0.5, 0.4449], ["Si", 0.0, 0.8333, 0.4449], ["Si", 0.0, 0.3333, 0.4449], ["C", 1.0, 0.5, 0.4309], ["C", 0.1667, 0.8333, 0.4309], ["C", 0.0, 0.0, 0.4309], ["C", 0.1667, 0.3333, 0.4309], ["C", 0.3333, 0.6667, 0.4309], ["C", 0.3333, 0.1667, 0.4309], ["C", 0.5, 0.5, 0.4309], ["C", 0.6667, 0.8333, 0.4309], ["C", 0.5, 1.0, 0.4309], ["C", 0.6667, 0.3333, 0.4309], ["C", 0.8333, 0.6667, 0.4309], ["C", 0.8333, 0.1667, 0.4309], ["Si", 1.0, 0.5, 0.3885], ["Si", 0.1667, 0.8333, 0.3885], ["Si", 0.0, 0.0, 0.3885], ["Si", 0.1667, 0.3333, 0.3885], ["Si", 0.3333, 0.6667, 0.3885], ["Si", 0.3333, 0.1667, 0.3885], ["Si", 0.5, 0.5, 0.3885], ["Si", 0.6667, 0.8333, 0.3885], ["Si", 0.5, 1.0, 0.3885], ["Si", 0.6667, 0.3333, 0.3885], ["Si", 0.8333, 0.6667, 0.3885], ["Si", 0.8333, 0.1667, 0.3885], ["C", 0.1667, 0.6667, 0.3743], ["C", 0.3333, 0.0, 0.3743], ["C", 0.1667, 0.1667, 0.3743], ["C", 0.3333, 0.5, 0.3743], ["C", 0.5, 0.8333, 0.3743], ["C", 0.5, 0.3333, 0.3743], ["C", 0.6667, 0.6667, 0.3743], ["C", 0.8333, 0.0, 0.3743], ["C", 0.6667, 0.1667, 0.3743], ["C", 0.8333, 0.5, 0.3743], ["C", 0.0, 0.8333, 0.3743], ["C", 0.0, 0.3333, 0.3743], ["H", 0.1667, 0.6667, 0.3503], ["H", 0.3333, 0.0, 0.3503], ["H", 0.1667, 0.1667, 0.3503], ["H", 0.3333, 0.5, 0.3503], ["H", 0.5, 0.8333, 0.3503], ["H", 0.5, 0.3333, 0.3503], ["H", 0.6667, 0.6667, 0.3503], ["H", 0.8333, 0.0, 0.3503], ["H", 0.6667, 0.1667, 0.3503], ["H", 0.8333, 0.5, 0.3503], ["H", 0.0, 0.8333, 0.3503], ["H", 0.0, 0.3333, 0.3503], ["Si", 0.9979, 0.5065, 0.0004], ["Si", 0.1682, 0.8399, 0.9988], ["Si", 0.9997, 0.0039, 0.9986], ["Si", 0.168, 0.3345, 0.9995], ["Si", 0.3222, 0.6639, 0.9995], ["Si", 0.331, 0.1711, 0.9997], ["Si", 0.5014, 0.5059, 0.9993], ["Si", 0.6626, 0.8354, 0.9982], ["Si", 0.5032, 0.0072, 0.9987], ["Si", 0.669, 0.3391, 0.0013], ["Si", 0.8394, 0.6739, 0.0007], ["Si", 0.834, 0.1745, 0.9985], ["C", 0.164, 0.6725, 0.0144], ["C", 0.3354, 0.0053, 0.0131], ["C", 0.1646, 0.1682, 0.014], ["C", 0.3328, 0.5019, 0.0137], ["C", 0.4956, 0.8343, 0.0124], ["C", 0.4993, 0.3372, 0.0134], ["C", 0.6689, 0.6721, 0.0133], ["C", 0.8316, 0.0038, 0.012], ["C", 0.6686, 0.1711, 0.014], ["C", 0.8326, 0.505, 0.0153], ["C", 0.0031, 0.8407, 0.0139], ["C", 0.0016, 0.3376, 0.0132], ["Si", 0.1663, 0.6681, 0.0564], ["Si", 0.3337, 0.0007, 0.0559], ["Si", 0.166, 0.1666, 0.0563], ["Si", 0.3332, 0.5002, 0.0562], ["Si", 0.4991, 0.8334, 0.0556], ["Si", 0.4997, 0.3339, 0.0562], ["Si", 0.667, 0.6678, 0.056], ["Si", 0.833, 0.0006, 0.0555], ["Si", 0.6672, 0.1671, 0.0563], ["Si", 0.8333, 0.501, 0.0569], ["Si", 0.0009, 0.8348, 0.0563], ["Si", 0.0002, 0.3337, 0.056], ["C", 0.1667, 0.5, 0.0704], ["C", 0.3333, 0.8333, 0.0704], ["C", 0.1667, 1.0, 0.0704], ["C", 0.3333, 0.3333, 0.0704], ["C", 0.5, 0.6667, 0.0704], ["C", 0.5, 0.1667, 0.0704], ["C", 0.6667, 0.5, 0.0704], ["C", 0.8333, 0.8333, 0.0704], ["C", 0.6667, 1.0, 0.0704], ["C", 0.8333, 0.3333, 0.0704], ["C", 0.0, 0.6667, 0.0704], ["C", 0.0, 0.1667, 0.0704], ["Si", 0.1667, 0.5, 0.1129], ["Si", 0.3333, 0.8333, 0.1129], ["Si", 0.1667, 1.0, 0.1129], ["Si", 0.3333, 0.3333, 0.1129], ["Si", 0.5, 0.6667, 0.1129], ["Si", 0.5, 0.1667, 0.1129], ["Si", 0.6667, 0.5, 0.1129], ["Si", 0.8333, 0.8333, 0.1129], ["Si", 0.6667, 1.0, 0.1129], ["Si", 0.8333, 0.3333, 0.1129], ["Si", 0.0, 0.6667, 0.1129], ["Si", 0.0, 0.1667, 0.1129], ["C", 0.1667, 0.6667, 0.127], ["C", 0.3333, 0.0, 0.127], ["C", 0.1667, 0.1667, 0.127], ["C", 0.3333, 0.5, 0.127], ["C", 0.5, 0.8333, 0.127], ["C", 0.5, 0.3333, 0.127], ["C", 0.6667, 0.6667, 0.127], ["C", 0.8333, 0.0, 0.127], ["C", 0.6667, 0.1667, 0.127], ["C", 0.8333, 0.5, 0.127], ["C", 0.0, 0.8333, 0.127], ["C", 0.0, 0.3333, 0.127], ["Si", 0.1667, 0.6667, 0.1693], ["Si", 0.3333, 0.0, 0.1693], ["Si", 0.1667, 0.1667, 0.1693], ["Si", 0.3333, 0.5, 0.1693], ["Si", 0.5, 0.8333, 0.1693], ["Si", 0.5, 0.3333, 0.1693], ["Si", 0.6667, 0.6667, 0.1693], ["Si", 0.8333, 0.0, 0.1693], ["Si", 0.6667, 0.1667, 0.1693], ["Si", 0.8333, 0.5, 0.1693], ["Si", 0.0, 0.8333, 0.1693], ["Si", 0.0, 0.3333, 0.1693], ["C", 1.0, 0.5, 0.1833], ["C", 0.1667, 0.8333, 0.1833], ["C", 0.0, 0.0, 0.1833], ["C", 0.1667, 0.3333, 0.1833], ["C", 0.3333, 0.6667, 0.1833], ["C", 0.3333, 0.1667, 0.1833], ["C", 0.5, 0.5, 0.1833], ["C", 0.6667, 0.8333, 0.1833], ["C", 0.5, 1.0, 0.1833], ["C", 0.6667, 0.3333, 0.1833], ["C", 0.8333, 0.6667, 0.1833], ["C", 0.8333, 0.1667, 0.1833], ["Si", 1.0, 0.5, 0.2257], ["Si", 0.1667, 0.8333, 0.2257], ["Si", 0.0, 0.0, 0.2257], ["Si", 0.1667, 0.3333, 0.2257], ["Si", 0.3333, 0.6667, 0.2257], ["Si", 0.3333, 0.1667, 0.2257], ["Si", 0.5, 0.5, 0.2257], ["Si", 0.6667, 0.8333, 0.2257], ["Si", 0.5, 1.0, 0.2257], ["Si", 0.6667, 0.3333, 0.2257], ["Si", 0.8333, 0.6667, 0.2257], ["Si", 0.8333, 0.1667, 0.2257], ["C", 0.1667, 0.6667, 0.2399], ["C", 0.3333, 0.0, 0.2399], ["C", 0.1667, 0.1667, 0.2399], ["C", 0.3333, 0.5, 0.2399], ["C", 0.5, 0.8333, 0.2399], ["C", 0.5, 0.3333, 0.2399], ["C", 0.6667, 0.6667, 0.2399], ["C", 0.8333, 0.0, 0.2399], ["C", 0.6667, 0.1667, 0.2399], ["C", 0.8333, 0.5, 0.2399], ["C", 0.0, 0.8333, 0.2399], ["C", 0.0, 0.3333, 0.2399], ["H", 0.1667, 0.6667, 0.2638], ["H", 0.3333, 0.0, 0.2638], ["H", 0.1667, 0.1667, 0.2638], ["H", 0.3333, 0.5, 0.2638], ["H", 0.5, 0.8333, 0.2638], ["H", 0.5, 0.3333, 0.2638], ["H", 0.6667, 0.6667, 0.2638], ["H", 0.8333, 0.0, 0.2638], ["H", 0.6667, 0.1667, 0.2638], ["H", 0.8333, 0.5, 0.2638], ["H", 0.0, 0.8333, 0.2638], ["H", 0.0, 0.3333, 0.2638], ["Ti", 0.2248, 0.2063, 0.825], ["Er", 0.9598, 0.1513, 0.8614], ["O", 0.788, 0.08, 0.7621], ["O", 0.7868, 0.9466, 0.8743], ["O", 0.6521, 0.8337, 0.9611], ["O", 0.4776, 0.909, 0.7697], ["O", 0.0472, 0.4038, 0.8587], ["O", 0.3374, 0.6779, 0.6497], ["O", 0.8602, 0.6829, 0.964], ["O", 0.9039, 0.6605, 0.7462], ["O", 0.3339, 0.4061, 0.8436], ["Er", 0.9091, 0.5229, 0.8701], ["O", 0.5398, 0.5658, 0.9038], ["Ti", 0.4153, 0.0888, 0.6789], ["O", 0.0268, 0.195, 0.9107], ["O", 0.1794, 0.5853, 0.7617], ["Er", 0.3733, 0.0481, 0.9316], ["O", 0.5956, 0.0482, 0.8409], ["O", 0.6274, 0.6651, 0.8448], ["O", 0.8435, 0.4913, 0.6952], ["O", 0.5104, 0.5186, 0.9626], ["O", 0.0427, 0.7024, 0.8409], ["Ti", 0.2404, 0.5069, 0.8607], ["O", 0.2381, 0.1508, 0.7882], ["O", 0.9094, 0.8906, 0.7617], ["O", 0.3877, 0.9514, 0.8877], ["O", 0.1085, 0.0647, 0.8521], ["Er", 0.3141, 0.8064, 0.7337], ["O", 0.9954, 0.8232, 0.6982], ["O", 0.836, 0.8008, 0.9158], ["Er", 0.4837, 0.6802, 0.6815], ["O", 0.5156, 0.0274, 0.9621], ["O", 0.3503, 0.4356, 0.7731], ["O", 0.7071, 0.3744, 0.8415], ["O", 0.1487, 0.9978, 0.9144], ["O", 0.1554, 0.3259, 0.651], ["O", 0.3858, 0.6512, 0.7238], ["O", 0.8673, 0.384, 0.9121], ["Ti", 0.1814, 0.1872, 0.932], ["Ti", 0.8551, 0.8413, 0.6781], ["Er", 0.5155, 0.3811, 0.8737], ["O", 0.8419, 0.6804, 0.6509], ["O", 0.9904, 0.5102, 0.9647], ["Ti", 0.0487, 0.8795, 0.7416], ["O", 0.1482, 0.8048, 0.6492], ["Er", 0.9593, 0.4757, 0.7412], ["O", 0.1184, 0.6441, 0.7056], ["O", 0.681, 0.8613, 0.6521], ["O", 0.2579, 0.5548, 0.9002], ["O", 0.5379, 0.7917, 0.8912], ["Er", 0.1305, 0.2114, 0.6921], ["Ti", 0.6327, 0.9165, 0.7539], ["O", 0.1699, 0.3241, 0.9621], ["Ti", 0.0263, 0.679, 0.6778], ["Er", 0.1687, 0.7096, 0.8035], ["O", 0.5748, 0.2693, 0.9127], ["Er", 0.012, 0.1334, 0.7685], ["O", 0.2969, 0.9502, 0.7015], ["O", 0.6115, 0.4841, 0.7393], ["O", 0.5494, 0.2301, 0.7872], ["O", 0.1701, 0.8535, 0.9617], ["Ti", 0.7122, 0.4009, 0.8024], ["O", 0.0573, 0.2157, 0.8148], ["O", 0.6689, 0.3353, 0.65], ["Er", 0.8214, 0.9963, 0.9301], ["O", 0.1736, 0.8501, 0.7632], ["Ti", 0.5631, 0.9654, 0.879], ["O", 0.0407, 0.7222, 0.9039], ["Ti", 0.4702, 0.0925, 0.8209], ["O", 0.1473, 0.0863, 0.7315], ["O", 0.8739, 0.0178, 0.6965], ["O", 0.7449, 0.5665, 0.8844], ["O", 0.6219, 0.7459, 0.7684], ["O", 0.9902, 0.4997, 0.6494], ["Er", 0.1704, 0.9035, 0.8668], ["O", 0.6969, 0.7064, 0.6987], ["O", 0.5083, 0.5136, 0.652], ["O", 0.5179, 0.0235, 0.6525], ["O", 0.6807, 0.3485, 0.9646], ["O", 0.6789, 0.555, 0.7949], ["Ti", 0.8257, 0.3459, 0.6703], ["O", 0.4994, 0.2361, 0.7051], ["Er", 0.6181, 0.4669, 0.6905], ["Ti", 0.0107, 0.8183, 0.9334], ["O", 0.5801, 0.9166, 0.7093], ["O", 0.9931, 0.9903, 0.6499], ["O", 0.8837, 0.4471, 0.7868], ["O", 0.8316, 0.1844, 0.9609], ["O", 0.8267, 0.1793, 0.6487], ["Ti", 0.7183, 0.2476, 0.9327], ["O", 0.2907, 0.6376, 0.9635], ["O", 0.4003, 0.1912, 0.8422], ["O", 0.3096, 0.6415, 0.8299], ["O", 0.0742, 0.3262, 0.7322], ["O", 0.7793, 0.2172, 0.7009], ["Ti", 0.7351, 0.6519, 0.7587], ["O", 0.3187, 0.2753, 0.9064], ["O", 0.6841, 0.0865, 0.9083], ["O", 0.3036, 0.9272, 0.8221], ["O", 0.325, 0.1555, 0.6519], ["Er", 0.4549, 0.6645, 0.9331], ["Ti", 0.6905, 0.7317, 0.881], ["Er", 0.4847, 0.6082, 0.8078], ["O", 0.3175, 0.1735, 0.9628], ["Er", 0.0815, 0.4343, 0.9338], ["O", 0.3354, 0.3858, 0.7123], ["Ti", 0.2686, 0.4776, 0.742], ["Er", 0.6867, 0.5267, 0.9343], ["O", 0.0007, 0.0061, 0.9611], ["Ti", 0.7264, 0.0399, 0.6839], ["Er", 0.3995, 0.2654, 0.7507]]}, "structure_after_r2scan": {"lattice_angstrom": [[9.228, 5.328, 0.0], [-9.228, 5.328, 0.0], [0.0, 0.0, 44.619]], "sites_fractional": [["Si", 0.0006, 0.4991, 0.6123], ["Si", 0.164, 0.8275, 0.6139], ["Si", 0.002, 0.9987, 0.6148], ["Si", 0.1658, 0.3314, 0.6165], ["Si", 0.3334, 0.6663, 0.6149], ["Si", 0.3285, 0.1624, 0.6162], ["Si", 0.4994, 0.5011, 0.616], ["Si", 0.671, 0.8387, 0.615], ["Si", 0.5015, 0.0005, 0.6154], ["Si", 0.6647, 0.3325, 0.613], ["Si", 0.8354, 0.6685, 0.6137], ["Si", 0.8331, 0.1665, 0.6128], ["C", 0.1669, 0.6644, 0.5995], ["C", 0.3328, 0.9981, 0.6016], ["C", 0.1668, 0.1659, 0.601], ["C", 0.3328, 0.4985, 0.6012], ["C", 0.5025, 0.8351, 0.6011], ["C", 0.4969, 0.3318, 0.6018], ["C", 0.6672, 0.6684, 0.6013], ["C", 0.8359, 0.0013, 0.6003], ["C", 0.6658, 0.1665, 0.5998], ["C", 0.8323, 0.4999, 0.6], ["C", 0.0008, 0.833, 0.5997], ["C", 0.0005, 0.3326, 0.6002], ["Si", 0.1668, 0.666, 0.5575], ["Si", 0.3331, 0.9996, 0.5584], ["Si", 0.1669, 0.1665, 0.5584], ["Si", 0.3331, 0.4993, 0.5586], ["Si", 0.5007, 0.8338, 0.5583], ["Si", 0.4986, 0.3328, 0.5584], ["Si", 0.6664, 0.6672, 0.5583], ["Si", 0.8338, 0.0, 0.5578], ["Si", 0.6661, 0.1662, 0.5576], ["Si", 0.833, 0.5002, 0.5575], ["Si", 0.0002, 0.8335, 0.5577], ["Si", 0.0006, 0.3332, 0.5578], ["C", 0.1667, 0.5, 0.5438], ["C", 0.3333, 0.8333, 0.5438], ["C", 0.1667, 1.0, 0.5438], ["C", 0.3333, 0.3333, 0.5438], ["C", 0.5, 0.6667, 0.5438], ["C", 0.5, 0.1667, 0.5438], ["C", 0.6667, 0.5, 0.5438], ["C", 0.8333, 0.8333, 0.5438], ["C", 0.6667, 1.0, 0.5438], ["C", 0.8333, 0.3333, 0.5438], ["C", 0.0, 0.6667, 0.5438], ["C", 0.0, 0.1667, 0.5438], ["Si", 0.1667, 0.5, 0.5013], ["Si", 0.3333, 0.8333, 0.5013], ["Si", 0.1667, 1.0, 0.5013], ["Si", 0.3333, 0.3333, 0.5013], ["Si", 0.5, 0.6667, 0.5013], ["Si", 0.5, 0.1667, 0.5013], ["Si", 0.6667, 0.5, 0.5013], ["Si", 0.8333, 0.8333, 0.5013], ["Si", 0.6667, 1.0, 0.5013], ["Si", 0.8333, 0.3333, 0.5013], ["Si", 0.0, 0.6667, 0.5013], ["Si", 0.0, 0.1667, 0.5013], ["C", 0.1667, 0.6667, 0.4872], ["C", 0.3333, 0.0, 0.4872], ["C", 0.1667, 0.1667, 0.4872], ["C", 0.3333, 0.5, 0.4872], ["C", 0.5, 0.8333, 0.4872], ["C", 0.5, 0.3333, 0.4872], ["C", 0.6667, 0.6667, 0.4872], ["C", 0.8333, 0.0, 0.4872], ["C", 0.6667, 0.1667, 0.4872], ["C", 0.8333, 0.5, 0.4872], ["C", 0.0, 0.8333, 0.4872], ["C", 0.0, 0.3333, 0.4872], ["Si", 0.1667, 0.6667, 0.4449], ["Si", 0.3333, 0.0, 0.4449], ["Si", 0.1667, 0.1667, 0.4449], ["Si", 0.3333, 0.5, 0.4449], ["Si", 0.5, 0.8333, 0.4449], ["Si", 0.5, 0.3333, 0.4449], ["Si", 0.6667, 0.6667, 0.4449], ["Si", 0.8333, 0.0, 0.4449], ["Si", 0.6667, 0.1667, 0.4449], ["Si", 0.8333, 0.5, 0.4449], ["Si", 0.0, 0.8333, 0.4449], ["Si", 0.0, 0.3333, 0.4449], ["C", 1.0, 0.5, 0.4309], ["C", 0.1667, 0.8333, 0.4309], ["C", 0.0, 0.0, 0.4309], ["C", 0.1667, 0.3333, 0.4309], ["C", 0.3333, 0.6667, 0.4309], ["C", 0.3333, 0.1667, 0.4309], ["C", 0.5, 0.5, 0.4309], ["C", 0.6667, 0.8333, 0.4309], ["C", 0.5, 1.0, 0.4309], ["C", 0.6667, 0.3333, 0.4309], ["C", 0.8333, 0.6667, 0.4309], ["C", 0.8333, 0.1667, 0.4309], ["Si", 1.0, 0.5, 0.3885], ["Si", 0.1667, 0.8333, 0.3885], ["Si", 0.0, 0.0, 0.3885], ["Si", 0.1667, 0.3333, 0.3885], ["Si", 0.3333, 0.6667, 0.3885], ["Si", 0.3333, 0.1667, 0.3885], ["Si", 0.5, 0.5, 0.3885], ["Si", 0.6667, 0.8333, 0.3885], ["Si", 0.5, 1.0, 0.3885], ["Si", 0.6667, 0.3333, 0.3885], ["Si", 0.8333, 0.6667, 0.3885], ["Si", 0.8333, 0.1667, 0.3885], ["C", 0.1667, 0.6667, 0.3743], ["C", 0.3333, 0.0, 0.3743], ["C", 0.1667, 0.1667, 0.3743], ["C", 0.3333, 0.5, 0.3743], ["C", 0.5, 0.8333, 0.3743], ["C", 0.5, 0.3333, 0.3743], ["C", 0.6667, 0.6667, 0.3743], ["C", 0.8333, 0.0, 0.3743], ["C", 0.6667, 0.1667, 0.3743], ["C", 0.8333, 0.5, 0.3743], ["C", 0.0, 0.8333, 0.3743], ["C", 0.0, 0.3333, 0.3743], ["H", 0.1667, 0.6667, 0.3503], ["H", 0.3333, 0.0, 0.3503], ["H", 0.1667, 0.1667, 0.3503], ["H", 0.3333, 0.5, 0.3503], ["H", 0.5, 0.8333, 0.3503], ["H", 0.5, 0.3333, 0.3503], ["H", 0.6667, 0.6667, 0.3503], ["H", 0.8333, 0.0, 0.3503], ["H", 0.6667, 0.1667, 0.3503], ["H", 0.8333, 0.5, 0.3503], ["H", 0.0, 0.8333, 0.3503], ["H", 0.0, 0.3333, 0.3503], ["Si", 0.9985, 0.501, 0.0005], ["Si", 0.1668, 0.8344, 0.9995], ["Si", 0.9984, 0.9989, 0.9987], ["Si", 0.1671, 0.3303, 0.9992], ["Si", 0.3236, 0.6601, 0.9989], ["Si", 0.3292, 0.1655, 0.0], ["Si", 0.5036, 0.5012, 0.9996], ["Si", 0.6619, 0.8307, 0.9986], ["Si", 0.5009, 0.004, 0.9982], ["Si", 0.6695, 0.3341, 0.0011], ["Si", 0.8388, 0.6687, 0.0009], ["Si", 0.8324, 0.1677, 0.9988], ["C", 0.1648, 0.6678, 0.0143], ["C", 0.3339, 0.0009, 0.0134], ["C", 0.1636, 0.1647, 0.0139], ["C", 0.3336, 0.4981, 0.0132], ["C", 0.4951, 0.8316, 0.012], ["C", 0.4995, 0.3322, 0.0133], ["C", 0.6691, 0.6684, 0.0136], ["C", 0.8309, 0.9991, 0.0123], ["C", 0.6675, 0.1665, 0.014], ["C", 0.8329, 0.5005, 0.0152], ["C", 0.002, 0.8364, 0.0141], ["C", 0.0007, 0.3325, 0.0132], ["Si", 0.1666, 0.6672, 0.0563], ["Si", 0.3335, 0.9999, 0.0559], ["Si", 0.1657, 0.1661, 0.0562], ["Si", 0.3333, 0.4995, 0.0559], ["Si", 0.4986, 0.8329, 0.0554], ["Si", 0.4998, 0.3331, 0.0561], ["Si", 0.6671, 0.6671, 0.0561], ["Si", 0.8329, 0.9998, 0.0556], ["Si", 0.6668, 0.1663, 0.0562], ["Si", 0.8332, 0.5001, 0.0568], ["Si", 0.0005, 0.8342, 0.0563], ["Si", 0.0001, 0.3328, 0.0559], ["C", 0.1667, 0.5, 0.0704], ["C", 0.3333, 0.8333, 0.0704], ["C", 0.1667, 1.0, 0.0704], ["C", 0.3333, 0.3333, 0.0704], ["C", 0.5, 0.6667, 0.0704], ["C", 0.5, 0.1667, 0.0704], ["C", 0.6667, 0.5, 0.0704], ["C", 0.8333, 0.8333, 0.0704], ["C", 0.6667, 1.0, 0.0704], ["C", 0.8333, 0.3333, 0.0704], ["C", 0.0, 0.6667, 0.0704], ["C", 0.0, 0.1667, 0.0704], ["Si", 0.1667, 0.5, 0.1129], ["Si", 0.3333, 0.8333, 0.1129], ["Si", 0.1667, 1.0, 0.1129], ["Si", 0.3333, 0.3333, 0.1129], ["Si", 0.5, 0.6667, 0.1129], ["Si", 0.5, 0.1667, 0.1129], ["Si", 0.6667, 0.5, 0.1129], ["Si", 0.8333, 0.8333, 0.1129], ["Si", 0.6667, 1.0, 0.1129], ["Si", 0.8333, 0.3333, 0.1129], ["Si", 0.0, 0.6667, 0.1129], ["Si", 0.0, 0.1667, 0.1129], ["C", 0.1667, 0.6667, 0.127], ["C", 0.3333, 0.0, 0.127], ["C", 0.1667, 0.1667, 0.127], ["C", 0.3333, 0.5, 0.127], ["C", 0.5, 0.8333, 0.127], ["C", 0.5, 0.3333, 0.127], ["C", 0.6667, 0.6667, 0.127], ["C", 0.8333, 0.0, 0.127], ["C", 0.6667, 0.1667, 0.127], ["C", 0.8333, 0.5, 0.127], ["C", 0.0, 0.8333, 0.127], ["C", 0.0, 0.3333, 0.127], ["Si", 0.1667, 0.6667, 0.1693], ["Si", 0.3333, 0.0, 0.1693], ["Si", 0.1667, 0.1667, 0.1693], ["Si", 0.3333, 0.5, 0.1693], ["Si", 0.5, 0.8333, 0.1693], ["Si", 0.5, 0.3333, 0.1693], ["Si", 0.6667, 0.6667, 0.1693], ["Si", 0.8333, 0.0, 0.1693], ["Si", 0.6667, 0.1667, 0.1693], ["Si", 0.8333, 0.5, 0.1693], ["Si", 0.0, 0.8333, 0.1693], ["Si", 0.0, 0.3333, 0.1693], ["C", 1.0, 0.5, 0.1833], ["C", 0.1667, 0.8333, 0.1833], ["C", 0.0, 0.0, 0.1833], ["C", 0.1667, 0.3333, 0.1833], ["C", 0.3333, 0.6667, 0.1833], ["C", 0.3333, 0.1667, 0.1833], ["C", 0.5, 0.5, 0.1833], ["C", 0.6667, 0.8333, 0.1833], ["C", 0.5, 1.0, 0.1833], ["C", 0.6667, 0.3333, 0.1833], ["C", 0.8333, 0.6667, 0.1833], ["C", 0.8333, 0.1667, 0.1833], ["Si", 1.0, 0.5, 0.2257], ["Si", 0.1667, 0.8333, 0.2257], ["Si", 0.0, 0.0, 0.2257], ["Si", 0.1667, 0.3333, 0.2257], ["Si", 0.3333, 0.6667, 0.2257], ["Si", 0.3333, 0.1667, 0.2257], ["Si", 0.5, 0.5, 0.2257], ["Si", 0.6667, 0.8333, 0.2257], ["Si", 0.5, 1.0, 0.2257], ["Si", 0.6667, 0.3333, 0.2257], ["Si", 0.8333, 0.6667, 0.2257], ["Si", 0.8333, 0.1667, 0.2257], ["C", 0.1667, 0.6667, 0.2399], ["C", 0.3333, 0.0, 0.2399], ["C", 0.1667, 0.1667, 0.2399], ["C", 0.3333, 0.5, 0.2399], ["C", 0.5, 0.8333, 0.2399], ["C", 0.5, 0.3333, 0.2399], ["C", 0.6667, 0.6667, 0.2399], ["C", 0.8333, 0.0, 0.2399], ["C", 0.6667, 0.1667, 0.2399], ["C", 0.8333, 0.5, 0.2399], ["C", 0.0, 0.8333, 0.2399], ["C", 0.0, 0.3333, 0.2399], ["H", 0.1667, 0.6667, 0.2638], ["H", 0.3333, 0.0, 0.2638], ["H", 0.1667, 0.1667, 0.2638], ["H", 0.3333, 0.5, 0.2638], ["H", 0.5, 0.8333, 0.2638], ["H", 0.5, 0.3333, 0.2638], ["H", 0.6667, 0.6667, 0.2638], ["H", 0.8333, 0.0, 0.2638], ["H", 0.6667, 0.1667, 0.2638], ["H", 0.8333, 0.5, 0.2638], ["H", 0.0, 0.8333, 0.2638], ["H", 0.0, 0.3333, 0.2638], ["Ti", 0.2268, 0.178, 0.8251], ["Er", 0.9682, 0.1225, 0.8609], ["O", 0.7898, 0.0432, 0.7642], ["O", 0.7997, 0.9147, 0.87], ["O", 0.651, 0.8256, 0.9616], ["O", 0.4735, 0.8607, 0.7705], ["O", 0.0494, 0.3775, 0.8601], ["O", 0.3389, 0.6731, 0.6507], ["O", 0.8596, 0.6719, 0.9643], ["O", 0.9138, 0.637, 0.7477], ["O", 0.3254, 0.3738, 0.8446], ["Er", 0.9101, 0.4988, 0.8694], ["O", 0.5457, 0.5477, 0.9048], ["Ti", 0.4043, 0.0644, 0.6791], ["O", 0.0215, 0.1699, 0.91], ["O", 0.1826, 0.5606, 0.7606], ["Er", 0.3839, 0.0652, 0.9298], ["O", 0.5954, 0.0307, 0.8431], ["O", 0.6008, 0.6143, 0.8469], ["O", 0.8381, 0.4825, 0.6959], ["O", 0.5205, 0.5119, 0.9629], ["O", 0.059, 0.6735, 0.8417], ["Ti", 0.2424, 0.4838, 0.8599], ["O", 0.2479, 0.1268, 0.7885], ["O", 0.9284, 0.8732, 0.7642], ["O", 0.3875, 0.9327, 0.8906], ["O", 0.1161, 0.0369, 0.8528], ["Er", 0.3137, 0.7749, 0.7336], ["O", 0.9934, 0.8073, 0.6994], ["O", 0.8334, 0.7812, 0.9165], ["Er", 0.4948, 0.6818, 0.6798], ["O", 0.5095, 0.0276, 0.9616], ["O", 0.3541, 0.4103, 0.7722], ["O", 0.718, 0.3574, 0.8405], ["O", 0.1496, 0.9807, 0.9146], ["O", 0.1553, 0.3179, 0.6525], ["O", 0.3875, 0.6248, 0.7213], ["O", 0.8772, 0.3767, 0.9128], ["Ti", 0.1745, 0.1713, 0.9319], ["Ti", 0.8541, 0.8244, 0.6784], ["Er", 0.5213, 0.3758, 0.873], ["O", 0.8458, 0.6761, 0.651], ["O", 0.9952, 0.5002, 0.9647], ["Ti", 0.0597, 0.8596, 0.7424], ["O", 0.1517, 0.8035, 0.6503], ["Er", 0.9643, 0.4509, 0.7397], ["O", 0.1159, 0.6264, 0.7055], ["O", 0.6873, 0.8551, 0.6529], ["O", 0.2719, 0.5434, 0.8991], ["O", 0.5703, 0.7959, 0.8968], ["Er", 0.1399, 0.1871, 0.69], ["Ti", 0.6344, 0.8845, 0.7535], ["O", 0.1657, 0.3179, 0.9614], ["Ti", 0.0277, 0.6688, 0.6777], ["Er", 0.1887, 0.6959, 0.8036], ["O", 0.5838, 0.2644, 0.9119], ["Er", 0.0181, 0.11, 0.7677], ["O", 0.2989, 0.927, 0.7039], ["O", 0.6151, 0.454, 0.7398], ["O", 0.5468, 0.203, 0.7877], ["O", 0.1649, 0.8417, 0.9625], ["Ti", 0.7143, 0.3726, 0.801], ["O", 0.0579, 0.1815, 0.8145], ["O", 0.6681, 0.3318, 0.6509], ["Er", 0.8152, 0.9747, 0.9299], ["O", 0.1854, 0.8284, 0.7639], ["Ti", 0.5619, 0.9508, 0.881], ["O", 0.0422, 0.7008, 0.9045], ["Ti", 0.472, 0.0748, 0.8223], ["O", 0.1561, 0.0672, 0.732], ["O", 0.8826, 0.0074, 0.6986], ["O", 0.7535, 0.553, 0.8838], ["O", 0.63, 0.7177, 0.7684], ["O", 0.9878, 0.4943, 0.65], ["Er", 0.1735, 0.8749, 0.8681], ["O", 0.6972, 0.6887, 0.6996], ["O", 0.5087, 0.5101, 0.6529], ["O", 0.5121, 0.0139, 0.6527], ["O", 0.6846, 0.341, 0.9642], ["O", 0.6871, 0.5323, 0.7952], ["Ti", 0.8261, 0.3425, 0.6711], ["O", 0.5019, 0.2102, 0.7051], ["Er", 0.5991, 0.4405, 0.691], ["Ti", 0.016, 0.8032, 0.9336], ["O", 0.5904, 0.9041, 0.7098], ["O", 0.9981, 0.9867, 0.6514], ["O", 0.8763, 0.4023, 0.7836], ["O", 0.8257, 0.168, 0.9611], ["O", 0.8235, 0.1717, 0.65], ["Ti", 0.7269, 0.2385, 0.9329], ["O", 0.2968, 0.6315, 0.9626], ["O", 0.4085, 0.1748, 0.8442], ["O", 0.317, 0.6161, 0.8281], ["O", 0.0827, 0.3002, 0.7319], ["O", 0.8009, 0.2201, 0.7033], ["Ti", 0.7411, 0.6223, 0.7583], ["O", 0.3216, 0.2544, 0.9076], ["O", 0.6963, 0.0799, 0.9071], ["O", 0.3073, 0.9053, 0.8246], ["O", 0.319, 0.1486, 0.6538], ["Er", 0.4634, 0.648, 0.9338], ["Ti", 0.6983, 0.7126, 0.8804], ["Er", 0.4881, 0.5816, 0.8064], ["O", 0.3114, 0.1619, 0.9634], ["Er", 0.0943, 0.4398, 0.9333], ["O", 0.3446, 0.3543, 0.7122], ["Ti", 0.2738, 0.4514, 0.7405], ["Er", 0.6945, 0.5162, 0.9339], ["O", 0.9964, 0.9986, 0.9612], ["Ti", 0.7428, 0.0397, 0.6863], ["Er", 0.3983, 0.2373, 0.7501]]}, "definitions": "The barrier for holes is the channel's valence edge less the insulator's, and that for electrons is the insulator's conduction edge less the channel's. By our own rule, the glass's valence edge passes over one filled level for every 20 anions, which in oxides usually puts it 0.2 to 0.7 eV under the highest, and with nitrogen can put it further. Its conduction edge passes over up to as many empty levels that are spread over fewer than ten atoms.", "run_times": ["r²SCAN and HSE06 on the channel's crystal in our DFT code (8 atoms): 8 s on 16 vCPUs (Intel Xeon).", "melt, quench and vibrations of the glass with PET-MAD, 6 runs (99 atoms): 1,523 to 1,860 s each on 4 vCPUs (AMD EPYC).", "r²SCAN relaxation of the glass in our DFT code, 6 runs (99 atoms): 269 to 565 s each on 16 vCPUs (Intel Xeon).", "levels of the glass in our DFT code, once with HSE06 and twice with dielectric-dependent PBE0, 6 runs (99 atoms): 310 to 851 s each on 16 vCPUs (Intel Xeon).", "melt and quench of the insulator on the channel with PET-MAD, 10 runs (279 atoms): 729 to 2,580 s each on 16 vCPUs (AMD EPYC, Intel Xeon).", "r²SCAN relaxation of the stack in our DFT code, 10 runs (375 atoms): 301 to 792 s each on 16 vCPUs (Intel Xeon)."]}